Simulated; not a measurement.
{"formula": "Y5Pd2Bi", "space_group": "I4/mcm", "property": "electric field gradients and quadrupole couplings", "method": {"name": "r²SCAN", "program": "our DFT code", "known_error": "In our tests on 74 crystals, 83 quadrupole couplings of various elements lay typically 10% from the measured ones, and within 25% four times in five, though small ones can be far off."}, "notes": ["The gradients are for atoms at rest. Vzz is the tensor's principal value of largest size. A coupling is the size of eQVzz/h, for the isotope's tabulated quadrupole moment Q (Stone, IAEA, INDC(NDS)-0833, 2021, and for Bi arXiv:2503.19488). A site's number counts its element's sites in the structure's order. The gradients are calculated with harder PAW data than usual, which can change the gradients at elements other than Bi by about a tenth.", "Spin–orbit coupling is left out, which can move the gradients at and beside Bi. In our tests it moved some heavy elements' by next to nothing, and Bi's in Bi₂Se₃ by over half.", "The gradient at Pd is what is left of large parts that cancel. In our repeats of gradients over 0.3 × 10²¹ V/m² that passed our other checks, our DFT code's and VASP's sizes differed by over a quarter at 3 of 36 sites of Pd and 12 of 55 of Pt."], "caution": "Some of these results are doubtful; see the notes after them.", "structure": {"cell": {"a": 7.844, "c": 13.674}, "sites": [["Y", "4c", 0, 0, 0], ["Y", "16l", 0.1543, 0.6543, 0.1402], ["Pd", "8h", 0.3629, 0.8629, 0], ["Bi", "4a", 0, 0, 0.25]], "relaxed_in": "r²SCAN", "starting_structure": "a calculated one from the Materials Project"}, "values": {"sites": {"Y1": {"Vzz_1e21_V_per_m2": 6.35, "asymmetry": 0.0}, "Y2": {"Vzz_1e21_V_per_m2": 2.77, "asymmetry": 0.95}, "Pd": {"Vzz_1e21_V_per_m2": 5.86, "asymmetry": 0.6, "isotope": "105Pd", "quadrupole_coupling_size_MHz": 93.6, "highest_NQR_line_MHz": 26.4}, "Bi": {"Vzz_1e21_V_per_m2": 2.8, "asymmetry": 0.0, "Vzz_axis": "along c (towards a neighbouring Y)", "isotope": "209Bi", "quadrupole_coupling_size_MHz": 28.6, "highest_NQR_line_MHz": 4.77}}}, "ground_state": {"method": "r²SCAN", "program": "our DFT code", "energy_above_hull_meV_per_atom": 4, "magnetic_order": "none"}, "notes_on_the_results": {"notes": ["By Löwdin's projections, Bi's p orbital along the axis of Vzz holds 1.30 electrons, and the two across it 1.31 each on average. These counts move charge from anions to cations, so they compare only between sites with like neighbours, and to about 0.03 electron. In our tests an imbalance of under 0.2 electron followed the gradient poorly.", "At Y1, Y2 and Pd, a coarser mesh of k-points may change the gradient by up to a quarter, or by 0.04 × 10²¹ V/m² where it is small.", "Where the asymmetry is near 1, Vzz's sign and axis say little."]}, "run_times": {"this_property": ["Our DFT code, r²SCAN single point with electric field gradients, 2 runs (16 atoms, 800 eV cutoff): 29 s (245 k-points) and 38 s (432 k-points) on 16 vCPUs (AMD EPYC).", "Our DFT code, r²SCAN single point (16 atoms, 245 k-points): 15 s on 16 vCPUs (AMD EPYC).", "Together these used 22 vCPU-minutes."]}}